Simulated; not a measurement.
{"formula": "Rb2NaBiF6", "space_group": "Fm-3m", "property": "band gap", "method": {"name": "HSE06, without phonons or spin–orbit coupling, but for the values that name the coupling", "program": "dft", "known_error": "In our tests on 56 compounds of Tl, Pb or Bi, HSE06 without spin–orbit coupling missed the measured gap by 0.5 eV on average, and was usually too wide."}, "notes": ["The change that spin–orbit coupling makes to the gap is from HSE06 made self-consistent with it.", "In our tests on 16 gaps under 4 eV, HSE06 with the coupling was 0.2 eV narrower than measured on average, and it can be 1 eV narrower in an ionic crystal."], "values": {"band_gap_eV": 6.41, "gap_type": "indirect", "valence_top_at": "W", "conduction_bottom_at": "L", "least_direct_gap_eV": 6.49, "least_direct_gap_at": "L", "band_gap_with_spin_orbit_eV": 5.35, "least_direct_gap_with_spin_orbit_eV": 5.58}, "structure": {"cell": {"a": 8.983}, "sites": [["Rb", "8c", 0.25, 0.25, 0.25], ["Na", "4a", 0, 0, 0], ["Bi", "4b", 0.5, 0.5, 0.5], ["F", "24e", 0.2496, 0, 0]], "relaxed_in": "r²SCAN", "starting_structure": "a measured one from the Crystallography Open Database"}, "ground_state": {"method": "r²SCAN", "program": "dft", "energy_above_hull_meV_per_atom": 16, "band_gap_eV": 5.53, "band_gap_with_spin_orbit_eV": 4.46, "magnetic_order": "none"}, "run_times": {"this_property": ["HSE06 single point with band energies, 2 runs (10 atoms, 3×3×3 k-mesh): 8 s (bands at 3 k-points) and 8 s (bands at 2 k-points) on 16 vCPUs (Intel Xeon).", "HSE06+SOC single point with band energies (10 atoms, 3×3×3 k-mesh, bands at 2 k-points): 48 s on 16 vCPUs (Intel Xeon).", "Together these used 17 vCPU-minutes."]}}